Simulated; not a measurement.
{"formula": "C9H9Br3", "space_group": "P-1", "property": "Bader charges", "method": {"name": "r²SCAN+rVV10, with Bader's analysis of the density", "program": "our DFT code", "known_error": "In our tests on over 100 crystals, our DFT code's and VASP's mean charges of an element differed by 0.01 e in the median, and by about 0.3 e at most, in perchlorates, where our DFT code's match a calculation with all the electrons."}, "notes": ["Sites are numbered by element in the order of the structure's list, and are given only where an element's atoms differ by 0.05 e or more.", "A Bader charge is not an oxidation state: in a salt it's usually smaller, and in an alloy it also counts how the atoms share the space.", "Our own script averages the atoms' charges, and gives any maximum of the density on a bond between two like atoms of a non-metal or metalloid to those atoms.", "The remaining notes are on the crystal's structure and ground state.", "In a crystal of molecules, the gap in r²SCAN+rVV10 was typically 35 to 45% narrower than by G₀W₀ in our tests."], "values": {"mean_charges_e": {"C": -0.02, "H": 0.05, "Br": -0.09}, "charges_of_unlike_sites_e": {"C1": -0.02, "C2": 0.07, "C3": -0.11, "C4": -0.1, "C5": 0.08, "C6": 0.07, "C7": -0.02, "C8": -0.11, "C9": -0.02}, "mean_basin_volumes_Å3": {"C": 9.7, "H": 6.4, "Br": 32.3}}, "structure": {"cell": {"a": 7.471, "b": 8.992, "c": 9.052, "alpha": 120.19, "beta": 107.86, "gamma": 93.05}, "sites": [["C", "2i", 0.2177, 0.2109, 0.1246], ["C", "2i", 0.2343, 0.3308, 0.3199], ["C", "2i", 0.2413, 0.2733, 0.4384], ["C", "2i", 0.2437, 0.5121, 0.3957], ["C", "2i", 0.2529, 0.3821, 0.6205], ["C", "2i", 0.2605, 0.6327, 0.5768], ["C", "2i", 0.2549, 0.3073, 0.7357], ["C", "2i", 0.2631, 0.5604, 0.683], ["C", "2i", 0.2763, 0.8268, 0.6569], ["H", "2i", 0.0946, 0.2205, 0.0296], ["H", "2i", 0.1555, 0.8651, 0.6995], ["H", "2i", 0.1214, 0.2039, 0.6707], ["H", "2i", 0.1984, 0.073, 0.0833], ["H", "2i", 0.2683, 0.4088, 0.8743], ["H", "2i", 0.2777, 0.8622, 0.5589], ["H", "2i", 0.3471, 0.2502, 0.1075], ["H", "2i", 0.4095, 0.9061, 0.7813], ["H", "2i", 0.3757, 0.245, 0.7469], ["Br", "2i", 0.2313, 0.5935, 0.2353], ["Br", "2i", 0.2359, 0.0298, 0.3524], ["Br", "2i", 0.2833, 0.7223, 0.9309]], "relaxed_in": "r²SCAN+rVV10", "starting_structure": "a measured one from the Crystallography Open Database"}, "ground_state": {"method": "r²SCAN+rVV10", "program": "our DFT code", "energy_above_hull_meV_per_atom": 117, "magnetic_order": "none"}, "run_times": {"this_property": ["Our DFT code, r²SCAN+rVV10 single point with Bader charges (42 atoms, 80 k-points): 26 s on 16 vCPUs (AMD EPYC)."]}}